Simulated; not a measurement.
{"formula": "Zr4MnCu3", "space_group": "P4/mmm", "property": "orbital make-up of the electronic states", "method": {"name": "r²SCAN, with Löwdin's projections of the states", "program": "our DFT code", "known_error": "In our tests on 61 crystals, our DFT code and VASP agreed within 0.05 eV on a centre and 1 point on a share nine times in ten, but another choice of orbitals often changes a share by 10 to 60% of itself, and typically moves a centre by 0.1 eV, or by 0.3 for an early metal's d and 0.7 for a metal's p."}, "notes": ["Our DFT code projects the states on free atoms' orbitals, made orthogonal by Löwdin's method, and our own script averages over energy, so counts and shares are approximate.", "A shell's centre is the mean energy of the middle 80% of its filled states, over all its element's atoms, and its marks are the means around their 10% and 90% points. Its count includes its share of the bonds, so a formally empty shell has one too.", "Energies are from the Fermi level, and states are counted down to −12 eV, or −17 for Zr 4d. A shell may have gaps between its marks, so its centre is a mean and needn't be a level. Weight in a distant band can pull a mark far out, and the centre too.", "Densities of states are of both spins, and are converged to about 5%, except beside narrow peaks and in dips. Those at the Fermi level are averaged over about 0.1 eV, so beside a steep edge they take in its tail.", "The rest of the states lies in shells that aren't named, such as most elements' outer s, or in no orbital, as between the atoms. Most metals' empty p shells aren't projected on, so their neighbours' counts and shares take in part of that weight.", "The remaining notes are on the crystal's structure and ground state.", "r²SCAN can give a metal moments that are too large, or that the real one lacks, and can choose the wrong order."], "structure": {"cell": {"a": 3.249, "c": 13.451}, "sites": [["Zr", "2g", 0, 0, 0.1321], ["Zr", "2g", 0, 0, 0.3777], ["Mn", "1c", 0.5, 0.5, 0], ["Cu", "1d", 0.5, 0.5, 0.5], ["Cu", "2h", 0.5, 0.5, 0.2556]], "relaxed_in": "r²SCAN", "starting_structure": "a calculated one from the Alexandria database"}, "values": {"filled_shells": {"Zr 4d": {"electrons_per_atom": 3.2, "centre_eV": -1.99, "lower_mark_eV": -4.3, "upper_mark_eV": -0.3}, "Mn 3d": {"electrons_per_atom": 5.6, "centre_eV": -2.7, "lower_mark_eV": -3.6, "upper_mark_eV": -0.9}, "Cu 3d": {"electrons_per_atom": 9.6, "centre_eV": -3.38, "lower_mark_eV": -4.0, "upper_mark_eV": -2.5}}, "states_at_the_fermi_level_per_eV_per_atom": 0.61, "mean_states_per_eV_per_atom_in_ranges_from_the_fermi_level": {"−1.5 to 0 eV": 0.81, "−0.3 to 0 eV": 0.78, "0 to 0.3 eV": 0.69, "0 to 1.5 eV": 0.83}, "shares_at_the_fermi_level_percent": {"Zr 4d": 58, "Mn 3d": 12, "Cu 3d": 7, "the rest": 23}, "states_at_the_fermi_level_per_eV_per_atom_of_its_element": {"Zr 4d": 0.71, "Mn 3d": 0.61, "Cu 3d": 0.11}}, "ground_state": {"method": "r²SCAN", "program": "our DFT code", "energy_above_hull_meV_per_atom": 60, "magnetic_order": "ferrimagnetic"}, "notes_on_the_results": {"notes": ["Within 1.5 eV of the Fermi level the density of states, per eV and atom and averaged over about 0.1 eV, is highest (1.10) at +0.70 eV. It stays above half of that from −1.98 to +1.13 eV, which reaches beyond those 1.5 eV. Within 1.5 eV of the Fermi level it is lowest (0.54) at +1.15 eV."]}, "run_times": {"this_property": ["Our DFT code, r²SCAN single point with density of states (8 atoms, 363 k-points, 2,000-point k-mesh for the density of states, spin-polarised): 31 s on 16 vCPUs (AMD EPYC)."]}}